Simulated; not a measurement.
{"formula": "LiAc2SbO6", "space_group": "C2/m", "property": "refractive index and optical absorption", "method": {"name": "r²SCAN by independent particles, moved to HSE06's gap, without excitons, local fields, phonons or spin–orbit coupling", "program": "dft", "known_error": "In our tests on 54 crystals with direct gaps over 1.2 eV, it missed the refractive index measured below the gap by 3% on average, while Abbe numbers were about a quarter too high, and absorption near the edge was often only half the measured."}, "notes": ["If p, d or f levels of Sb form a band edge, spin–orbit coupling mixes them, which can shrink the spread between polarisations.", "Coordinates of k are in the reciprocal axes of the conventional cell.", "The remaining notes are on the crystal's structure and ground state.", "The gap in r²SCAN is typically 20 to 30% too narrow, by our tests."], "caution": "Some of these results are doubtful; see the notes after them.", "structure": {"cell": {"a": 9.915, "b": 5.685, "c": 5.768, "beta": 125.45}, "sites": [["Li", "2a", 0, 0, 0], ["Ac", "4i", 0.2505, 0, 0.7455], ["Sb", "2d", 0, 0.5, 0.5], ["O", "4i", 0.2597, 0, 0.1909], ["O", "8j", 0.0373, 0.256, 0.2975]], "relaxed_in": "r²SCAN", "starting_structure": "a calculated one from the Alexandria database"}, "values": {"refractive_index_at_long_wavelengths": 1.98, "electronic_permittivity": 3.91, "refractive_index_at_589_nm": 2.01, "refractive_index_at_589_nm_by_polarisation": {"nearly perpendicular to the bc plane": 2.0, "along b": 2.0, "at 5° from c": 2.02}, "birefringence_at_long_wavelengths": 0.023, "birefringence_at_589_nm": 0.024, "abbe_number": 50, "onset_of_direct_absorption_at_1_per_μm_eV": 6.01, "onset_above_band_gap_eV": 0.36, "onset_of_direct_absorption_at_10_per_μm_eV": 6.4, "direct_absorption_at_589_nm_per_μm": 0, "efficiency_of_an_ideal_solar_cell_0.5_μm_thick_by_direct_absorption_percent": 0.0}, "ground_state": {"method": "r²SCAN", "program": "dft", "energy_above_hull_meV_per_atom": 0, "magnetic_order": "none"}, "notes_on_the_results": {"notes": ["Every transition is moved up by 0.96 eV, which makes the least direct gap 5.97 eV, as in HSE06. The band gap in HSE06 is 5.65 eV, and without phonons nothing is absorbed between the two.", "The transition across r²SCAN's least direct gap, at a point near k = (0.1, 0, −0.04), is allowed: its Kane energy 2|p|²/m is 1.19 eV, as a mean over polarisations. Another strong transition lies only 0.12 eV higher, and isn't counted.", "Some polarisation reaches 1 per μm at 5.97 eV, and at 6.09 eV all of them do, a spread of 0.12 eV. The first polarisation lies along b and the last at 52° from a, 90° apart.", "Up to 13 eV, the mean ε₂, smoothed by 0.1 eV, has a peak of 6.7 at 10.3 eV.", "Spin–orbit coupling, which is left out, narrows the least direct gap by 0.09 eV, and may move the onsets by as much.", "The onsets share the error of HSE06's gap. In our tests on crystals other than halides to which it gave 4 to 6 eV, HSE06 missed 14 measured band gaps by 0.4 eV on average, nearly always too narrow, and 28 edges of absorption by as much, either way."]}, "run_times": {"this_property": ["HSE06 single point with band energies (10 atoms, 48 k-points, bands at 5 k-points): 9 s on 16 vCPUs (AMD EPYC).", "r²SCAN single point with independent-particle optics, 2 runs (10 atoms, 5×5×5 k-mesh): 26 s (1 k-point for the optics, 44 empty bands) and 9.8 min (54 empty bands, k·p interpolation between the k-points) on 4 vCPUs (Intel Xeon).", "Together these used 44 vCPU-minutes."]}}